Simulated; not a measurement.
{"formula": "Ag2CdSnSe3S", "space_group": "Cm", "property": "phonon spectrum", "method": {"name": "harmonic phonons by finite displacements in r²SCAN+rVV10", "program": "Our DFT code for the forces and phonopy 4.13 for the interpolation, with our own scripts for the force constants and sums", "known_error": "In our tests of r²SCAN, 11 of 136 crystals with a measured structure had an imaginary mode, and in 7 crystals whose lowest mode was at 20i to 73i cm⁻¹, VASP's lay within 9 cm⁻¹ of it."}, "notes": ["The force constants are from frozen waves at 6 distinct wavevectors, on a superlattice that is at least 11 Å across. The softest waves were calculated again with more k-points.", "The band gap in r²SCAN+rVV10 is too small for Born charges, so the LO–TO splitting is left out near Γ, and the top of each band of modes may be too low. So may the highest frequency, and any gap between the bands may be too wide or not be real.", "The zone's boundary is listed only where a wave doubles the cell.", "The dispersion's lines are in the reciprocal axes of the conventional cell, and run from Γ up to the wave that doubles the primitive cell. A point with * is interpolated, which is least sure for the lowest branches, and can make a real mode imaginary. Without the LO–TO splitting, its longitudinal modes may be too low at ζ = 0, and any interpolated point is less sure.", "A negative frequency is an imaginary one.", "Wavevectors q are in the reciprocal axes of the conventional cell. After ≡ comes the shortest equivalent one.", "The values leave out spin–orbit coupling.", "The remaining notes are on the crystal's structure and ground state.", "r²SCAN+rVV10 puts Cu's and Ag's filled d levels too high, so such a compound's gap is typically 0.6 to 1.1 eV too narrow, and can close."], "caution": "Some of these results are doubtful; see the notes after them.", "structure": {"cell": {"a": 8.29, "b": 8.4, "c": 7.368, "beta": 123.9}, "sites": [["Ag", "4b", 0, 0.2329, 0], ["Cd", "2a", 0.4971, 0, 0.4806], ["Sn", "2a", 1.0028, 0, 0.4867], ["Se", "2a", 0.6324, 0, 0.2278], ["Se", "4b", 0.1202, 0.2434, 0.7351], ["S", "2a", 0.1245, 0, 0.253]], "relaxed_in": "r²SCAN+rVV10", "starting_structure": "a calculated one from the Open Quantum Materials Database"}, "values": {"has_imaginary_modes": null, "highest_frequency_cm-1": 329, "optical_frequencies_at_gamma_cm-1": [23, 24, 34, 53, 56, 58, 109, 115, 126, 144, 151, 161, 166, 171, 179, 200, 223, 229, 242, 257, 321], "frequencies_at_zone_boundary_cm-1": {"q = (0, 0, 1/2)": [-6, 23, 23, 34, 34, 45, 48, 51, 83, 89, 120, 125, 146, 156, 164, 166, 169, 181, 200, 224, 235, 241, 261, 326], "q = (1/2, 1/2, 1/2)": [17, 27, 29, 33, 47, 50, 60, 64, 93, 94, 105, 116, 150, 155, 163, 165, 168, 181, 200, 226, 232, 244, 259, 329], "q = (1, 0, 1/2)": [17, 25, 30, 32, 33, 37, 48, 50, 99, 102, 112, 116, 141, 155, 163, 168, 171, 176, 203, 227, 230, 242, 259, 325], "q = (1, 0, 0) ≡ (0, 1, 0)": [17, 25, 29, 30, 34, 38, 48, 53, 97, 104, 106, 121, 142, 156, 161, 167, 171, 177, 203, 226, 232, 242, 257, 323], "q = (1/2, 1/2, 0)": [20, 23, 31, 35, 43, 53, 60, 64, 92, 93, 106, 116, 153, 156, 159, 166, 168, 180, 200, 227, 230, 243, 264, 325]}, "dispersion_cm-1": {"(ζ, 0, 0)": {"ζ = 0": [0, 0, 0, 23, 24, 34, 53, 56, 58, 109, 115, 126, 144, 151, 161, 166, 171, 179, 200, 223, 229, 242, 257, 321], "ζ = 1/4*": [11, 20, 28, 31, 33, 44, 52, 53, 60, 106, 116, 123, 148, 152, 161, 167, 171, 178, 200, 225, 230, 243, 260, 323], "ζ = 1/2*": [18, 20, 27, 39, 41, 49, 52, 60, 81, 100, 115, 115, 153, 157, 157, 168, 170, 177, 203, 227, 232, 244, 262, 325], "ζ = 3/4*": [18, 24, 27, 37, 40, 45, 52, 52, 95, 101, 110, 116, 146, 156, 161, 168, 169, 176, 204, 227, 231, 243, 260, 324], "ζ = 1": [17, 25, 29, 30, 34, 38, 48, 53, 97, 104, 106, 121, 142, 156, 161, 167, 171, 177, 203, 226, 232, 242, 257, 323]}, "(0, ζ, 0)": {"ζ = 0": [0, 0, 0, 23, 24, 34, 53, 56, 58, 109, 115, 126, 144, 151, 161, 166, 171, 179, 200, 223, 229, 242, 257, 321], "ζ = 1/12*": [-3, 6, 12, 23, 25, 34, 53, 56, 58, 109, 115, 126, 144, 151, 162, 166, 171, 179, 200, 223, 228, 242, 257, 321], "ζ = 1/4*": [8, 18, 22, 24, 34, 36, 52, 55, 61, 109, 111, 126, 144, 152, 163, 165, 171, 180, 198, 225, 228, 241, 257, 321], "ζ = 1/2*": [15, 24, 28, 34, 37, 46, 51, 59, 68, 103, 110, 126, 143, 152, 163, 165, 171, 181, 198, 227, 230, 240, 257, 322], "ζ = 3/4*": [17, 24, 32, 33, 38, 41, 47, 53, 89, 101, 109, 124, 142, 154, 163, 165, 172, 179, 201, 226, 232, 241, 257, 323], "ζ = 1": [17, 25, 29, 30, 34, 38, 48, 53, 97, 104, 106, 121, 142, 156, 161, 167, 171, 177, 203, 226, 232, 242, 257, 323]}, "(0, 0, ζ)": {"ζ = 0": [0, 0, 0, 23, 24, 34, 53, 56, 58, 109, 115, 126, 144, 151, 161, 166, 171, 179, 200, 223, 229, 242, 257, 321], "ζ = 1/8*": [10, 10, 24, 24, 26, 32, 52, 55, 57, 108, 116, 126, 144, 152, 162, 166, 171, 179, 200, 223, 230, 242, 258, 322], "ζ = 1/4*": [17, 17, 21, 29, 31, 46, 49, 52, 57, 105, 117, 126, 145, 153, 163, 166, 170, 180, 200, 224, 232, 242, 259, 324], "ζ = 3/8*": [10, 21, 22, 33, 33, 47, 49, 51, 70, 98, 119, 125, 145, 155, 164, 166, 169, 180, 200, 224, 234, 241, 261, 325], "ζ = 1/2": [-6, 23, 23, 34, 34, 45, 48, 51, 83, 89, 120, 125, 146, 156, 164, 166, 169, 181, 200, 224, 235, 241, 261, 326]}}, "density_of_states": {"bin_width_cm-1": 20, "percent_of_modes": [4, 15, 13, 3, 4, 10, 1, 9, 15, 3, 3, 8, 6, 2, 0, 0, 4], "percent_imaginary": "<0.1"}, "mean_frequency_cm-1": null, "zero_point_energy_meV_per_atom": null, "vibrational_entropy_J_per_K_mol_atoms": null, "isochoric_heat_capacity_J_per_K_mol_atoms": null}, "ground_state": {"method": "r²SCAN+rVV10", "program": "our DFT code", "energy_above_hull_meV_per_atom": 18, "magnetic_order": "none"}, "notes_on_the_results": {"notes": ["With so small a gap the electrons are smeared by 0.15 eV, as a metal's are, which can put some of them across it.", "It isn't settled whether any mode is imaginary. The lowest calculated mode is 6i cm⁻¹ at q = (0, 0, 1/2). That mode's stiffness is within the calculation's noise of zero. It has 74% of its kinetic energy on Ag and 23% on Se. Ag moves furthest.", "The sums over the modes don't count as values, since they need every mode to be real, which is in doubt. With every imaginary mode taken as a real one of the same size, the sums over the zone give a mean frequency of 132 cm⁻¹, a zero-point energy of 24.6 meV per atom, and at 298 K an entropy of 43.9 and a heat capacity of 23.8 J/(K·mol of atoms). The lowest gap in the spectrum runs from 126 to 141 cm⁻¹."]}, "run_times": {"this_property": ["Our DFT code, r²SCAN+rVV10 single point, 175 runs: from 25 s (8 atoms, 480 k-points) to 4.8 min (16 atoms, 480 k-points) on 16 vCPUs, summing to 4.7 h.", "phonopy, phonon spectrum and thermal properties from given force constants (8 atoms): 2 s on 4 vCPUs (Intel Xeon).", "phonopy, phonon density of states from given force constants (8 atoms): 2 s on 4 vCPUs (Intel Xeon).", "phonopy, phonon dispersion from given force constants (8 atoms): 1 s on 4 vCPUs (Intel Xeon).", "Together these used 76 vCPU-hours."]}}